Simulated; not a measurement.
{"material": "amorphous Si₄₃Se₅₇", "family": "infrared chalcogenide glasses", "design": {"base": "Se", "second": "Si", "second_percent": 43, "third": null, "third_percent": 0, "fourth": null, "fourth_percent": 0}, "nominal_atomic_percent": {"Se": 57.0, "Si": 43.0}, "method": "One cell of this glass, which learned potentials quenched from the melt and DFT then relaxed. One cell's values scatter about the glass's. The melts were cooled under a load, which was chosen to bring six trial glasses near their measured densities. So fast a quench leaves more disorder than a real glass has, and the composition may really crystallise or unmix. VASP then calculated the cells in r²SCAN+rVV10 at one k-point, without spin. A cell counts as relaxed if no force is over 0.15 eV/Å. A learned potential proposes how the ions follow a strain or a field, and directions in which it slides are pinned. That can leave one cell's modulus a fifth too high. The moduli are Voigt's averages, an upper bound. Neighbours are counted within 0.4 Å of the sum of their covalent radii but not across four-membered rings, and their means are over the atoms. The mean bond length averages each kind of bond's median. The formation energy is from the elements' crystals and molecules, whose runs had their own cutoff and k-meshes, with no correction. The electrons' responses are plain r²SCAN's. The spectrum is of independent electrons on a finer mesh, with the empty bands raised by HSE06's shift. Tauc's line is fitted where α is 100,000 to 400,000 per cm. The index is at 1550 nm, from that spectrum alone. The index leaves out the defects' absorption, below the Tauc gap or under 0.25 eV in r²SCAN. A nearly gapless cell's index can be a fifth from the others'.", "check_against_measurements": {"summary": "Against measurements on chalcogenide films and glasses, this method's mean error, and its root-mean-square error in a change, were: density 3% low and 4% (32 cases, and 1 with no value); Young's modulus 14% low and 20% (32 cases); index 7% high and 11% (18 cases); dielectric constant κ 4% high and 24% (8 cases, and 2 with no value); Tauc gap 22% low and 29% (27 cases). Over amorphous materials of all sorts, they were 1% high and 2% for 50 bond lengths, and 1% high and 13% for 53 coordination numbers. Between like materials the Tauc gap did no better than predicting no change. There were too few cases to judge dielectric constant κ. No formation energy or thermal conductivity was compared.", "properties": {"density": {"bar": "met", "least_change_taken_as_resolved": "10%"}, "Young's modulus": {"bar": "missed, with an error in a change of 20%, against a bar of 13% and 44% for predicting no change", "least_change_taken_as_resolved": "22%"}, "refractive index": {"bar": "missed, with an error in a change of 11%, against a bar of 3.5% and 22% for predicting no change", "least_change_taken_as_resolved": "13%"}, "mean bond length": {"bar": "missed, with an error in a change of 2.7% among films, against a bar of 2% and 22% for predicting no change", "least_change_taken_as_resolved": "4%"}, "mean coordination number": {"bar": "missed, with an error in a change of 13% (15% among films), against a bar of 10% and 69% for predicting no change", "least_change_taken_as_resolved": "17%"}}, "failed": {"Tauc gap, between like materials": "an error in a change of 29%, against a bar of 9% and 24% for predicting no change"}}, "atoms_in_the_cell": {"Se": 57, "Si": 43}, "density_g_per_cm3": 3.32, "youngs_modulus_gpa": 23.364, "mean_coordination": 2.88, "mean_bond_length_angstrom": 2.31, "formation_energy_ev_per_atom": -0.291, "bulk_modulus_gpa": 14.415, "shear_modulus_gpa": 9.499, "failures": [], "structure_from_the_learned_potential": {"cubic_cell_side_angstrom": 14.204, "positions_angstrom": {"Se": [[11.723, 11.076, 7.471], [3.887, 11.788, 3.173], [4.203, 12.566, 12.965], [9.928, 10.851, 4.059], [10.217, 3.419, 12.622], [12.146, 8.184, 5.502], [13.11, 5.973, 12.469], [12.594, 8.191, 9.735], [7.342, 2.172, 1.085], [11.973, 0.371, 2.011], [9.537, 13.75, 8.763], [3.255, 1.496, 0.002], [12.255, 4.224, 1.724], [9.771, 6.153, 10.297], [2.721, 4.438, 8.789], [8.705, 6.863, 3.939], [0.824, 12.814, 0.912], [1.381, 5.648, 0.89], [5.601, 6.987, 6.02], [2.006, 8.967, 2.27], [11.595, 8.366, 1.929], [7.205, 11.071, 12.24], [9.274, 5.888, 0.524], [4.317, 4.856, 12.833], [1.232, 10.548, 5.546], [0.813, 1.184, 8.64], [0.662, 2.987, 11.937], [10.389, 3.024, 8.748], [6.342, 11.566, 7.981], [4.96, 0.846, 3.926], [11.957, 0.376, 11.333], [7.032, 12.666, 1.496], [6.815, 1.499, 7.21], [1.039, 13.719, 11.759], [1.851, 6.307, 4.734], [8.043, 9.271, 0.966], [0.964, 2.734, 5.543], [12.103, 0.156, 5.978], [8.189, 0.423, 11.828], [4.444, 9.084, 9.535], [1.575, 8.625, 11.681], [1.422, 7.907, 7.817], [1.373, 11.35, 9.135], [0.989, 1.898, 2.16], [7.353, 7.465, 11.807], [4.571, 8.69, 13.934], [8.068, 5.248, 7.191], [10.446, 11.986, 14.0], [4.72, 6.168, 2.382], [4.095, 1.362, 10.527], [8.92, 8.87, 7.273], [7.052, 3.894, 10.214], [13.525, 4.773, 8.153], [3.196, 13.601, 6.601], [10.742, 8.929, 12.649], [6.584, 9.916, 4.472], [6.749, 3.745, 4.043]], "Si": [[0.086, 7.111, 10.86], [10.322, 14.193, 0.493], [4.712, 0.644, 12.667], [13.718, 1.108, 12.63], [2.483, 6.734, 2.57], [1.003, 3.303, 7.749], [7.577, 8.065, 5.652], [6.641, 9.07, 13.167], [2.926, 9.934, 4.153], [1.824, 1.466, 10.664], [0.29, 4.07, 2.164], [10.689, 3.83, 5.352], [8.267, 11.477, 0.023], [9.096, 1.425, 7.515], [5.142, 6.442, 0.137], [6.681, 11.961, 5.787], [9.979, 8.019, 0.37], [10.542, 12.946, 6.89], [4.509, 10.244, 7.56], [11.132, 7.085, 3.804], [2.401, 13.671, 13.74], [4.688, 13.019, 4.953], [6.772, 1.723, 13.124], [12.129, 4.946, 3.91], [8.772, 0.457, 4.105], [13.871, 0.635, 0.793], [10.609, 9.794, 5.979], [11.49, 7.142, 11.409], [10.344, 1.53, 5.465], [1.04, 6.003, 9.035], [6.889, 1.596, 4.903], [9.298, 3.956, 10.607], [8.544, 4.665, 5.09], [7.291, 5.928, 13.527], [2.177, 9.23, 9.557], [8.903, 12.589, 5.233], [2.567, 11.484, 7.186], [10.499, 5.143, 7.414], [6.472, 3.993, 12.46], [0.289, 4.654, 4.411], [4.665, 9.056, 5.542], [10.216, 1.125, 12.64], [8.418, 0.281, 1.784]]}}, "structure_relaxed_by_dft": {"cubic_cell_side_angstrom": 14.186, "positions_angstrom": {"Se": [[11.637, 10.968, 7.35], [3.805, 11.828, 3.155], [4.189, 12.48, 13.006], [9.922, 10.834, 3.973], [10.24, 3.339, 12.594], [12.135, 8.167, 5.364], [13.027, 6.204, 12.425], [12.425, 8.241, 9.567], [7.412, 2.163, 1.02], [11.972, 0.167, 2.117], [9.537, 13.724, 8.683], [3.325, 1.476, 14.116], [12.315, 4.014, 1.743], [9.649, 6.115, 10.31], [2.724, 4.689, 8.717], [8.986, 6.826, 3.813], [0.936, 12.613, 0.882], [1.458, 5.543, 0.912], [5.025, 7.1, 6.522], [2.005, 8.877, 2.39], [11.742, 8.247, 1.711], [7.107, 11.043, 12.345], [9.33, 5.842, 0.32], [4.323, 4.74, 12.865], [1.165, 10.713, 5.509], [0.986, 1.395, 8.822], [14.002, 3.198, 12.822], [10.403, 3.017, 8.736], [6.331, 11.737, 7.909], [5.022, 0.93, 3.88], [11.981, 0.149, 11.466], [6.998, 12.656, 1.602], [6.86, 1.642, 7.173], [1.132, 14.004, 11.688], [1.953, 6.113, 4.775], [7.992, 9.187, 1.016], [1.042, 2.632, 5.594], [12.113, 0.127, 5.977], [8.262, 0.321, 11.804], [4.298, 9.386, 9.584], [1.385, 8.821, 11.595], [1.275, 8.128, 7.769], [1.232, 11.585, 9.073], [1.044, 1.651, 2.188], [7.22, 7.456, 11.768], [4.509, 8.571, 14.004], [8.036, 5.297, 7.028], [10.386, 11.917, 14.062], [4.782, 6.071, 2.433], [4.41, 1.029, 10.418], [8.791, 8.849, 7.253], [7.052, 3.783, 10.175], [13.53, 4.916, 7.914], [3.198, 13.751, 6.509], [10.521, 8.986, 12.516], [6.537, 9.813, 4.542], [6.99, 3.754, 3.898]], "Si": [[14.156, 7.254, 10.733], [10.342, 14.129, 0.551], [4.771, 0.529, 12.579], [13.659, 1.081, 12.805], [2.531, 6.637, 2.63], [1.054, 3.369, 7.771], [7.325, 7.499, 5.834], [6.568, 9.018, 13.228], [2.909, 9.973, 4.224], [2.168, 2.018, 10.881], [0.381, 3.833, 2.065], [10.842, 3.865, 5.397], [8.212, 11.411, 0.139], [9.129, 1.44, 7.486], [5.17, 6.34, 0.188], [6.647, 11.878, 5.658], [9.986, 8.0, 0.303], [10.523, 12.857, 6.8], [4.451, 10.484, 7.591], [11.307, 6.953, 3.625], [2.37, 13.651, 13.634], [4.696, 13.065, 4.884], [6.805, 1.599, 13.075], [12.332, 4.866, 3.904], [8.825, 0.472, 4.116], [13.867, 0.364, 0.848], [10.431, 9.626, 5.907], [11.383, 7.238, 11.302], [10.413, 1.569, 5.46], [0.979, 6.158, 8.92], [6.959, 1.654, 4.866], [9.289, 3.896, 10.608], [8.766, 4.774, 4.915], [7.294, 5.871, 13.431], [2.028, 9.466, 9.501], [8.878, 12.529, 5.135], [2.48, 11.675, 7.155], [10.498, 5.219, 7.45], [6.46, 3.89, 12.415], [0.456, 4.454, 4.322], [4.625, 9.142, 5.668], [10.266, 1.037, 12.635], [8.418, 0.274, 1.81]]}}, "run_times": ["melt and quench on a learned NEP in LAMMPS, and an anneal on PET-MAD-S 1.6, 6 runs (100 atoms): 705 to 1,610 s each on 4 vCPUs (AMD EPYC, Intel Xeon).", "r²SCAN+rVV10 relaxation in VASP, 6 runs (100 atoms): 962 to 4,978 s each on 16 vCPUs (AMD EPYC, Intel Xeon).", "r²SCAN response to a field in VASP, 4 runs (100 atoms): 1,030 to 2,375 s each on 16 vCPUs (AMD EPYC).", "r²SCAN+rVV10 force constants in VASP, with no result, 2 runs: 266 to 444 s each on 16 vCPUs (AMD EPYC).", "r²SCAN+rVV10 elastic constants in VASP, 6 runs (100 atoms): 718 to 2,112 s each on 16 vCPUs (AMD EPYC, Intel Xeon).", "HSE06 levels in VASP, 4 runs (100 atoms): 116 to 367 s each on 16 vCPUs (AMD EPYC, Intel Xeon).", "r²SCAN optical spectrum in VASP, 4 runs (100 atoms): 440 to 597 s each on 16 vCPUs (AMD EPYC).", "r²SCAN+rVV10 force constants in VASP, 2 runs (100 atoms): 423 to 638 s each on 16 vCPUs (AMD EPYC, Intel Xeon)."]}